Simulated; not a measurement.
{"formula": "Ca5Al2Si3O14", "space_group": "C2/c", "property": "surface energy and band edges", "of": {"face": "(1 0 -1)", "terminations": ["O, with CaSi at 0.27 Å beneath it as cut", "O, with CaAlO at 0.32 Å, O at 0.66 Å and 2 O at 0.79 Å beneath it as cut"]}, "method": {"name": "r²SCAN on a slab", "program": "dft"}, "notes": ["The cut breaks 27.8 Ca–O (2.36 to 2.81 Å), 5.2 Al–O (1.88 to 1.93 Å) and 3.5 Si–O (1.81 to 1.82 Å) bonds per nm², besides 1.7 Ca–O (3.12 Å) contacts, for the two new faces together.", "The slab's two sides differ, so its energy and stress are their means, and any pair of numbers is in the order of the terminations.", "The slab is bare and stoichiometric. A learned potential (PET-OMat) chose its cut.", "The remaining notes are on the crystal's structure and ground state.", "The gap in r²SCAN is typically 20 to 30% too narrow, by our tests."], "caution": "Some of these results are doubtful; see the notes after them.", "values": {"mean_surface_energy_J_per_m2": null, "ionisation_energy_eV": null, "electron_affinity_eV": null}, "structure": {"cell": {"a": 9.044, "b": 5.173, "c": 21.584, "beta": 97.98}, "sites": [["Ca", "4e", 0, 0.1865, 0.25], ["Ca", "8f", 0.096, 0.2501, 0.5403], ["Ca", "8f", 0.2057, 0.2555, 0.861], ["Al", "8f", 0.0518, 0.245, 0.4018], ["Si", "4c", 0.25, 0.25, 0], ["Si", "8f", 0.1428, 0.2622, 0.684], ["O", "8f", 0.0371, 0.0357, 0.6477], ["O", "8f", 0.0626, 0.4652, 0.1605], ["O", "8f", 0.1035, 0.2243, 0.0487], ["O", "8f", 0.135, 0.4726, 0.9485], ["O", "8f", 0.1632, 0.2053, 0.7569], ["O", "8f", 0.1721, 0.0145, 0.4536], ["O", "8f", 0.2, 0.2547, 0.3453]], "relaxed_in": "r²SCAN", "starting_structure": "a calculated one from the Materials Cloud three-dimensional crystals database, as copied in the data set Massive Atomic Diversity", "slab": {"atoms": 240, "thickness_A": 21.8, "surface_cell": {"a": 5.17, "b": 22.21, "gamma": 90.0}}}, "ground_state": {"method": "r²SCAN", "program": "dft", "energy_above_hull_meV_per_atom": 57, "magnetic_order": "none"}, "notes_on_the_results": {"notes": ["As cut, the slab has an electric field inside, from a polar cut or from charge that passes between its sides, and it wasn't relaxed. Another termination of this face needn't have one. Such a field tilts a slab's levels, and makes its energy depend on its thickness. So its figures are unreliable, and none is given as a value."], "on_the_method": {"known_error": "None applies, since it gives no value."}}, "run_times": {"this_property": ["The learned potential PET-OMat, first guess at the structure, which DFT may not use (48 atoms): 11 s on 4 vCPUs (AMD EPYC).", "The learned potential PET-OMat, screening and relaxations of candidate slabs, 8 runs: from 9 s (at most 128 atoms) to 27 min (at most 200 atoms, 17 faces) on 16 vCPUs (AMD EPYC), summing to 50 min.", "r²SCAN single point, 17 runs: from 13 s (48 atoms, 24 k-points) to 12 min (240 atoms, 33 k-points, cell with vacuum) on 16 vCPUs (AMD EPYC), summing to 33 min.", "r²SCAN single point, 2 runs (240 atoms, 33 k-points, cell with vacuum): 10 min each on 32 vCPUs (AMD EPYC).", "r²SCAN relaxation in a fixed cell, 4 runs (cell with vacuum): from 64 s (144 atoms, 4 k-points, 6 steps) to 2.1 min (288 atoms, 2 k-points, 8 steps) on 16 vCPUs (AMD EPYC), summing to 6.5 min.", "r²SCAN single point with band energies, 2 runs (cell with vacuum): 4.4 min (240 atoms, 4 k-points, bands at 13 k-points) and 5.4 min (288 atoms, 3 k-points, bands at 10 k-points) on 16 vCPUs (AMD EPYC).", "r²SCAN single point with band energies, 2 runs (48 atoms, bands at 1 k-point): 16 s (15 k-points) and 17 s (16 k-points) on 4 vCPUs (AMD EPYC).", "HSE06 single point with band energies (48 atoms, 15 k-points, bands at 3 k-points): 36 s on 16 vCPUs (AMD EPYC).", "HSE06 single point, 2 runs (cell with vacuum): 4.4 min (144 atoms, 3 k-points) and 5.6 min (192 atoms, 2 k-points) on 16 vCPUs (AMD EPYC).", "Together these used 40 vCPU-hours.", "These runs were for 5 cuts of its faces together."]}}